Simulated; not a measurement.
{"formula": "HfAu3", "space_group": "Pmmn", "property": "relaxed structure and ground state", "method": {"name": "LDA", "program": "dft", "in_general": "The crystal is relaxed with density functional theory in a plane-wave PAW code, using LDA, the local density approximation, with spin. DFT starts from a learned potential's guess (PET-MAD or PET-OMat) where that lies near the starting structure, and from the starting structure too where the guess goes far. A few collinear magnetic orders are tried wherever a moment survives, and the relaxation keeps the starting symmetry unless such an order lowers it. All this is at 0 K, for perfectly ordered crystals, without zero-point energy, spin–orbit coupling, a Hubbard U or long-range dispersion forces.", "caveats": ["Its PAW files were made for PBE, and in tests two programs' LDA formation energies typically differed by 0.01 eV per atom, and by 0.02 in oxides."]}, "structure": {"origin_choice": 2, "cell": {"a": 4.747, "b": 5.955, "c": 4.846}, "sites": [["Hf", "2a", 0.25, 0.25, 0.1616], ["Au", "2b", 0.25, 0.75, 0.1583], ["Au", "4e", 0.25, 0.5024, 0.6647]], "relaxed_in": "LDA", "starting_structure": "a calculated one from the Materials Project", "before_relaxation": {"space_group": "Pmmn", "origin_choice": 2, "cell": {"a": 4.835, "b": 6.029, "c": 4.912}, "sites": [["Hf", "2a", 0.25, 0.25, 0.1597], ["Au", "2b", 0.25, 0.75, 0.1541], ["Au", "4e", 0.25, 0.5019, 0.6632]]}}, "values": {"volume_Å3_per_atom": 17.12, "density_g_per_cm3": 18.65, "formation_energy_eV_per_atom": -0.549, "band_gap_eV": 0.0, "magnetic_order": "none"}, "notes_on_the_results": {"notes": ["Relaxed HfAu₃: space group Pmmn, 8 atoms in the primitive cell, 17.12 Å³ per atom, 18.65 g/cm³", "Neighbours: Hf has 12 Au at 2.83 to 2.98 Å [anticuboctahedron]. Au1 has 8 Au (2 at 2.81, 2 at 2.86 and 4 at 2.94 Å) and 4 Hf (2 at 2.83 and 2 at 2.98 Å) [anticuboctahedron]. Au2 has 8 Au at 2.81 to 3.01 Å and 4 Hf (1 at 2.84, 1 at 2.86 and 2 at 2.92 Å) [anticuboctahedron].", "Formation energy: −0.549 eV per atom, from hcp Hf (space group P6_3/mmc) and fcc Au (space group Fm-3m).", "Magnetism: no moments. No lower state came from starting with parallel or opposed spins.", "Band gap (LDA): none, so it is a metal. The density of states at the Fermi level, averaged over about 0.1 eV, is 0.40 per eV per atom."]}, "run_times": {"this_calculation": ["LDA single point, 11 runs: from 6 s (8 atoms, 240 k-points, light settings) to 26 s (16 atoms, 120 k-points, spin-polarised, light settings) on 4 vCPUs (AMD EPYC), summing to 2.3 min.", "LDA single point, 2 runs (16 atoms, spin-polarised, light settings): 10 s (128 k-points) and 12 s (120 k-points) on 16 vCPUs (AMD EPYC).", "LDA relaxation (8 atoms, 256 k-points, 5 steps): 21 s on 4 vCPUs (AMD EPYC).", "LDA relaxation (8 atoms, 630 k-points, 4 steps): 8 s on 16 vCPUs (AMD EPYC).", "LDA single point with band energies (8 atoms, 336 k-points, bands at 270 k-points): 17 s on 4 vCPUs (AMD EPYC).", "Together these used 20 vCPU-minutes."]}}